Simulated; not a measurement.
{"formula": "Tl2FeF5", "space_group": "P4/mmm", "property": "magnetic ground state among collinear orders", "method": {"name": "r²SCAN+U (U = 2.5 eV on Fe)", "program": "dft", "known_error": "On oxides and halides with a U in our tests, it told rightly whether a magnet has a net moment or is an antiferromagnet in 158 of 184, missed measured ordered moments by 0.3 μB on average, and gave an order to 10 of 11 that really have none. Its competing phases and elements may have used any of our builds. Put on one zero, their energies agreed within 0.13 meV per atom in nine of ten, but about one magnetic run in fifty ended in another state."}, "notes": ["The moments are spins alone, and a site's is that within a sphere whose radius is about 0.4 of its atom's shortest bond.", "A label such as F2 counts that element's sites, in the structure's order.", "The values with spin–orbit coupling rest on a further run, with no atom moved and the spins started along c. All the others leave it out.", "In our tests on five chlorides and bromides, the gap in r²SCAN with a U was up to 1.5 eV too narrow. We have tested no fluoride, whose gap may be several eV too narrow."], "caution": "Some of these results are doubtful; see the notes after them.", "structure": {"cell": {"a": 6.21, "c": 3.944}, "sites": [["Tl", "2e", 0, 0.5, 0.5], ["Fe", "1a", 0, 0, 0], ["F", "1b", 0, 0, 0.5], ["F", "4j", 0.2184, 0.2184, 0]], "relaxed_in": "r²SCAN+U (U = 2.5 eV on Fe)", "starting_structure": "a calculated one from the Alexandria database"}, "values": {"magnetic_order": "antiferromagnetic", "kind_of_order_is_decided_in_this_method": true, "net_moment_μB_per_formula_unit": 0.0, "site_moments_μB": {"Fe": [4.04, -4.04], "F2": [0.1, -0.1]}, "with_spin_orbit": {"sizes_of_spin_moments_μB": {"Fe": 4.04}}, "without_it_on_the_same_k_points": {"sizes_of_spin_moments_μB": {"Fe": 4.04}}, "list_of_orders": [{"order": "the ground state's order (spins opposed in all of the Fe–Fe pairs at 3.96 Å and all at 6.20 Å)", "energy_meV_per_magnetic_atom": -51}, {"order": "spins opposed in all of the Fe–Fe pairs at 3.96 Å and half at 6.20 Å", "energy_meV_per_magnetic_atom": -51}, {"order": "spins opposed in all of the Fe–Fe pairs at 3.96 Å and none at 6.20 Å", "energy_meV_per_magnetic_atom": -51}, {"order": "spins opposed in none of the Fe–Fe pairs at 3.96 Å and all at 6.20 Å", "energy_meV_per_magnetic_atom": -0.4}, {"order": "parallel spins", "energy_meV_per_magnetic_atom": 0}]}, "ground_state": {"method": "r²SCAN+U", "program": "dft", "energy_above_hull_meV_per_atom": 17}, "notes_on_the_results": {"notes": ["By their coarse meshes of k-points, the list's energies can be several meV off.", "Another structure of this formula, one built by analogy with a form of Li₂FeF₅, in space group C2/c, lies 14 meV per atom below the crystal.", "Spins are opposed in all of the Fe–Fe pairs at 3.94 Å. The spins form alternating (111) layers, 2.9 Å apart. The pairs that F bridges at over 140° are Fe–F–Fe at 3.94 Å (180°), all opposed.", "This is the lowest state found from seven collinear starts. The list's distances and energies, per Fe, are from rougher runs with fewer k-points, on the structure relaxed from parallel spins. With the two compared states relaxed and with the full k-points, this state lies 52 meV per Fe below parallel spins. The list leaves out further states, from −0.2 up."]}}